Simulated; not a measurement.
{"formula": "Y2TeS2", "space_group": "Immm", "property": "orbital make-up of the electronic states", "method": {"name": "r²SCAN+rVV10, with Löwdin's projections of the states", "program": "our DFT code", "known_error": "In our tests on 61 crystals, our DFT code and VASP agreed within 0.05 eV on a centre and 1 point on a share nine times in ten, but another choice of orbitals often changes a share by 10 to 60% of itself, and typically moves a centre by 0.1 eV, or by 0.3 for an early metal's d and 0.7 for a metal's p."}, "notes": ["Our DFT code projects the states on free atoms' orbitals, made orthogonal by Löwdin's method, and our own script averages over energy, so counts and shares are approximate.", "A shell's centre is the mean energy of the middle 80% of its filled states, over all its element's atoms, and its marks are the means around their 10% and 90% points. Its count includes its share of the bonds, so a formally empty shell has one too.", "Energies are from the valence-band top, and states are counted down to −17 eV. A shell may have gaps between its marks, so its centre is a mean and needn't be a level. Weight in a distant band can pull a mark far out, and the centre too.", "The shares of the highest filled and the lowest empty state are means over any states that are degenerate with them. Those within 0.3 eV can differ, since a flatter band nearby can outweigh that state.", "The rest of the states lies in shells that aren't named, such as most elements' outer s, or in no orbital, as between the atoms. Most metals' empty p shells aren't projected on, so their neighbours' counts and shares take in part of that weight.", "The d shell of Y is wide enough to take in part of the neighbours' states, so its weight in the filled states can be too high.", "These states are calculated without spin–orbit coupling, which would split Te 5p.", "The remaining notes are on the crystal's structure and ground state.", "The gap in r²SCAN+rVV10 is typically 20 to 30% too narrow, by our tests.", "With spin–orbit coupling a gap in r²SCAN+rVV10 is usually too narrow, so it needn't be nearer the real one than the gap without."], "values": {"filled_shells": {"Y 4d": {"electrons_per_atom": 1.8, "centre_eV": null, "lower_mark_eV": null, "upper_mark_eV": -0.9}, "Te 5s": {"electrons_per_atom": 1.7, "centre_eV": -9.76, "lower_mark_eV": -9.9, "upper_mark_eV": -9.6}, "Te 5p": {"electrons_per_atom": 4.7, "centre_eV": -1.16, "lower_mark_eV": -2.7, "upper_mark_eV": -0.2}, "S 3p": {"electrons_per_atom": 4.7, "centre_eV": -2.33, "lower_mark_eV": -3.5, "upper_mark_eV": -1.1}}, "shares_within_0.3_eV_of_the_valence_band_top_percent": {"Te 5p": 75, "S 3p": 13, "Y 4d": 10, "the rest": 1}, "shares_within_0.3_eV_of_the_conduction_band_bottom_percent": {"Y 4d": 81, "S 3p": 10, "Te 5p": 1, "Te 5s": 1, "the rest": 7}, "shares_of_the_highest_filled_state_percent": {"Te 5p": 62, "S 3p": 33, "Y 4d": 4, "the rest": 1}, "shares_of_the_lowest_empty_state_percent": {"Y 4d": 74, "S 3p": 12, "Te 5s": 2, "the rest": 12}}, "structure": {"cell": {"a": 4.179, "b": 5.343, "c": 13.375}, "sites": [["Y", "4i", 0, 0, 0.1668], ["Te", "2b", 0, 0.5, 0.5], ["S", "4j", 0.5, 0, 0.2981]], "relaxed_in": "r²SCAN+rVV10", "starting_structure": "a calculated one from the Materials Project"}, "ground_state": {"method": "r²SCAN+rVV10", "program": "our DFT code", "energy_above_hull_meV_per_atom": 15, "magnetic_order": "none"}, "notes_on_the_results": {"notes": ["Part of Y 4d lies far down, among the s bands, which pull its lower mark down to −10.6 eV, and can pull its centre too, which comes out at −3.03 eV, so neither is given as a value."]}, "run_times": {"this_property": ["Our DFT code, r²SCAN+rVV10 single point with density of states (5 atoms, 7×7×7 k-mesh, 14×14×14 k-mesh for the density of states): 15 s on 16 vCPUs (AMD EPYC)."]}}